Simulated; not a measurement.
{"formula": "PrZn3As3", "space_group": "P6_3/mmc", "property": "refractive index and optical absorption", "method": {"name": "r²SCAN by independent particles, moved to HSE06's gap, without excitons, local fields, phonons or spin–orbit coupling", "program": "our DFT code", "known_error": "We have no test with 4f electrons held in the core, and in our tests on 54 other crystals with direct gaps over 1.2 eV, it missed the refractive index measured below the gap by 3% on average."}, "notes": ["The 4f electrons of Pr are held in the core, so every transition from or to them is missing, and the real crystal can absorb light below these onsets.", "The onsets share the error of HSE06's gap. In our tests on six semiconductors with 4f electrons in the core, HSE06's gap was narrower than the measured one, mostly an edge of absorption, by 0.35 eV on average and by up to 0.6.", "The remaining notes are on the crystal's structure and ground state.", "Pr is calculated as trivalent, with its 4f electrons held in the core, so their moment and levels are left out. Its PAW file is pslibrary's, regenerated with an added f projector that was set by agreement with VASP."], "caution": "The crystal's structure or ground state is in some doubt; see the notes after the results.", "structure": {"cell": {"a": 4.167, "c": 20.694}, "sites": [["Pr", "2a", 0, 0, 0], ["Zn", "2c", "1/3", "2/3", 0.25], ["Zn", "4f", "1/3", "2/3", 0.6298], ["As", "2d", "1/3", "2/3", 0.75], ["As", "4f", "1/3", "2/3", 0.0886]], "relaxed_in": "r²SCAN", "starting_structure": "a guess, made by putting other elements into another crystal's structure, and relaxing or resizing it with learned potentials"}, "values": {"refractive_index_at_long_wavelengths": 3.64, "electronic_permittivity": 13.2, "refractive_index_at_589_nm": 4.7, "refractive_index_at_589_nm_by_polarisation": {"across c": 4.58, "along c": 5.0}, "birefringence_at_long_wavelengths": 0.055, "birefringence_at_589_nm": 0.426, "abbe_number": null, "onset_of_direct_absorption_at_1_per_μm_eV": 1.57, "onset_above_band_gap_eV": 1.18, "onset_of_direct_absorption_at_10_per_μm_eV": 1.83, "direct_absorption_at_589_nm_per_μm": 23, "efficiency_of_an_ideal_solar_cell_0.5_μm_thick_by_direct_absorption_percent": 3.2}, "ground_state": {"method": "r²SCAN", "program": "our DFT code", "energy_above_hull_meV_per_atom": 0, "magnetic_order_without_4f_moments": "none"}, "notes_on_the_results": {"notes": ["Every transition is moved up by 0.41 eV, which makes the least direct gap 1.17 eV, as in HSE06. The band gap in HSE06 is 0.38 eV, and without phonons nothing is absorbed between the two.", "The transition across r²SCAN's least direct gap, at Γ, is weak: its Kane energy 2|p|²/m is 0.04 eV, as a mean over polarisations (0.06 across c and 0.00 along c). That is summed over the 2 transitions within about 0.03 eV of the lowest. The first transition at that point whose mean Kane energy is 1 eV or more lies 0.41 eV higher.", "Direct absorption that is under 1 per μm, but can still matter in a thick piece, begins at the least direct gap of 1.17 eV.", "Some polarisation reaches 1 per μm at 1.55 eV, and at 1.71 eV all of them do, a spread of 0.16 eV. By axis, it is first reached at 1.55 eV across c and 1.71 eV along c.", "Up to 8 eV, the mean ε₂, smoothed by 0.1 eV, has peaks of 20 at 3.0 eV and 15 at 4.5 eV.", "Light of 589 nm lies above the direct gap, so the index there is the real part of a complex one, which we haven't tested and which can change fast with the wavelength. The mean index doesn't rise from 656 nm to 486, where it is 4.76 and 4.38, so it has no Abbe number.", "Sunlight (AM1.5G) offers 67.1 mA/cm² above the band gap of 0.38 eV, of which a film 500 nm thick on a mirror, with no reflection at its front, absorbs 28.8 by direct transitions. With only the radiative loss of a perfect absorber with that gap, a film's efficiency would be 3.2%. With so indirect a gap a real film also absorbs with a phonon's help, as silicon does, and could be far more efficient.", "The remaining notes are on the crystal's structure and ground state.", "In r²SCAN, a gap as narrow as this crystal's is often half the real one, or less."]}, "run_times": {"this_property": ["Our DFT code, HSE06 single point with band energies (14 atoms, 98 k-points, bands at 2 k-points): 3.0 min on 16 vCPUs (Intel Xeon).", "Our DFT code, r²SCAN single point with independent-particle optics (14 atoms, 162 k-points, 161 bands, k·p interpolation between the k-points): 2.9 min on 4 vCPUs (Intel Xeon).", "Our DFT code, r²SCAN single point with independent-particle optics (14 atoms, 162 k-points, 1 k-point for the optics, 31 empty bands): 71 s on 4 vCPUs (Intel Xeon).", "Together these used 65 vCPU-minutes."]}}